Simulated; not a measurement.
{"formula": "CdZnS2", "space_group": "Pmn2_1", "property": "large polarons", "method": {"name": "r²SCAN, by Fröhlich's model and Feynman's solution of it, from the band masses, the Born charges and the vibrations at Γ", "program": "dft", "known_error": "In our tests on six simple semiconductors and halides, the electrons' coupling lay within 20% of the value that follows from measurements in five (listed by Devreese, arXiv:cond-mat/0004497) and was half of it in CuCl (whose measured phonon we took from memory), and holes, edges of d or f bands and compounds of Pb, Bi or Po weren't tested."}, "notes": ["Masses are in electron masses, at the polar phonons' energy from each band edge, and α is the Fröhlich coupling. The model leaves out short-range forces, which can trap a carrier whatever its α.", "The remaining notes are on the crystal's structure and ground state.", "The gap in r²SCAN is typically 20 to 30% too narrow, by our tests."], "values": {"electron_frohlich_coupling": 0.572, "electron_polaron_binding_meV": 22, "electron_polaron_mass_m_e": 0.2, "hole_frohlich_coupling": 1.23, "hole_polaron_binding_meV": 48, "hole_polaron_mass_m_e": 0.99, "mean_longitudinal_polar_phonon_meV": 38}, "structure": {"cell": {"a": 3.956, "b": 6.984, "c": 6.455}, "sites": [["Cd", "2a", 0, 0.0945, 0], ["Zn", "2a", 0, 0.4223, 0.4976], ["S", "2a", 0, 0.1053, 0.608], ["S", "2a", 0, 0.4367, 0.1322]], "relaxed_in": "r²SCAN", "starting_structure": "a calculated one from the Alexandria database"}, "ground_state": {"method": "r²SCAN", "program": "dft", "energy_above_hull_meV_per_atom": 21, "magnetic_order": "none"}, "notes_on_the_results": {"notes": ["ε∞ is 5.44 and ε₀ is 8.89, and 1/ε∞ − 1/ε₀, as a mean over directions, is 0.0714. The longitudinal polar modes that screen most lie at about 40 meV.", "Electrons, at Γ: the conductivity mass is 0.18, and α uses ⟨√m⟩² = 0.18. Summed over the polar modes, α is 0.57, and with a mean phonon of 38 meV the length √(ħ/2mω) is 23.5 Å. The polaron is bound by 22.1 meV, and its mass is 0.20.", "Holes, at Γ: the conductivity mass is 0.72, and α uses ⟨√m⟩² = 0.85. Summed over the polar modes, α is 1.23, and with a mean phonon of 38 meV the length √(ħ/2mω) is 10.8 Å. The polaron is bound by 48.3 meV, and its mass is 0.99. With the band's anisotropy, the coupling adds to the polaron's mass, to first order, as α = 1.77 would in a round band. By direction and band, the masses run from about 0.19 to 1.9 or more, so one mass stands for them only roughly.", "Each band within 0.12 eV of an edge is calculated out to 0.4 Å⁻¹ from it, and interpolated smoothly between the calculated directions. The conductivity mass is from the carriers' mean squared speed in those bands, by Boltzmann's weights. Their kT is set to two fifths of the phonons' energy, so that a parabolic band's current would be carried at that energy.", "For the coupling and the range of masses, a band is taken as a parabola in each direction, which understates α and the polaron's mass where it flattens further out. Where it doesn't reach the phonons' energy, the parabola is fitted where it comes nearest to that, and is rough. In the coupling, a split-off band counts by its Boltzmann factor at 300 K, or is left out if it's over 0.04 eV away and flat in some direction. A polaron's mass is the conductivity mass times the factor that Feynman's whole solution gives for the ellipsoid that best fits its band.", "The remaining notes are on the crystal's structure and ground state.", "Another structure of this formula, one built by analogy in space group I-42d, lies 13 meV per atom below the crystal."]}, "run_times": {"this_property": ["r²SCAN DFPT Γ-point phonons, permittivity and Born charges with their ground state (8 atoms, 90 k-points, further k-points of its own for the field's response): 23 s on 16 vCPUs (AMD EPYC).", "r²SCAN single point with band energies (8 atoms, 54 k-points, bands at 56 k-points): 29 s on 4 vCPUs (Intel Xeon).", "Together these used 8.1 vCPU-minutes."]}}